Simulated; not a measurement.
{"formula": "AgGaSiSe4", "space_group": "I-4", "property": "point defect", "of": {"defect": "Si on Ga's site"}, "method": {"name": "r²SCAN+rVV10 supercell at one k-point, searched from several starting structures in PBEsol, corrected for its size, and set against HSE06's band edges", "program": "VASP 6.6.1, with our DFT code for the band edges and the permittivity, and pydefect 0.10.1 for the correction"}, "notes": ["Charges from +1 to −1 were calculated, in a supercell of 56 atoms whose images lie 11.5 Å apart. There, at one mean-value k-point, away from Γ, VASP relaxed nine defect structures with PBEsol, and then, with r²SCAN+rVV10, the best at each charge that the defect held. A relaxation stops, often at its first step in the second functional, once it is predicted to gain under 4 meV more in the first or 8 meV in the second, and that gain is counted. One that runs out of steps may have up to 50 meV left. The size correction (after Kumagai and Oba) uses a static permittivity of 9.3 to 10.0 by axis.", "The remaining notes are on the crystal's structure and ground state.", "r²SCAN+rVV10 puts Cu's and Ag's filled d levels too high, so such a compound's gap is typically 0.6 to 1.1 eV too narrow, and can close."], "caution": "Some of these results are doubtful; see the notes after them.", "structure": {"cell": {"a": 5.749, "c": 10.253}, "sites": [["Ag", "2a", 0, 0, 0], ["Ga", "2c", 0, 0.5, 0.25], ["Si", "2b", 0, 0, 0.5], ["Se", "8g", 0.2146, 0.2336, 0.6346]], "relaxed_in": "r²SCAN+rVV10", "starting_structure": "a guess, made by putting other elements into a structure that a learned potential had relaxed, and scaling its cell"}, "values": {"host_band_gap_eV": 2.64, "stable_charges": [1, -1], "further_charges_may_be_stable": true, "transition_levels": [{"charges": "+1/-1", "above_valence_band_eV": 1.98, "below_conduction_band_eV": 0.67}], "formation_energy_with_fermi_level_at_valence_band_top_eV": {"+1": -0.59, "-1": 3.36}, "formation_energy_with_fermi_level_in_mid_gap_eV": 0.73, "growth_for_these_energies": {"favours_the_defect": "most", "chemical_potentials_from_elements_at_0_K_eV": {"Si": 0.0, "Ga": -0.6}, "in_equilibrium_with": ["elemental Ag", "solid SiSe₂ (structure by analogy)"]}, "opposite_growth": {"chemical_potentials_from_elements_at_0_K_eV": {"Si": -1.57, "Ga": -1.74}, "in_equilibrium_with": ["elemental Se", "solid Ga₂Se₃ from the Materials Project", "solid AgGaSe₂ from the Materials Project"], "adds_to_formation_energy_eV": 0.44}}, "ground_state": {"method": "r²SCAN+rVV10", "program": "our DFT code", "energy_above_hull_meV_per_atom": 0, "magnetic_order": "none"}, "notes_on_the_results": {"notes": ["Aligned by the mean electrostatic potential, HSE06's valence-band top lies 0.38 eV below r²SCAN+rVV10's, and its conduction-band bottom 0.24 eV above r²SCAN+rVV10's, whose gap is 2.02 eV with the supercell's settings. Unless it is said below, a deep level stays put while those edges move, so its depth changes by that edge's shift.", "The level (+1/−1) takes more than one electron at once, but there the charge 0 lies 0.02 eV higher with its electron self-trapped (and its self-interaction taken out), so near that a negative U isn't shown.", "At a charge of +1, it has 4 Se at 2.32 Å, where Ga had 4 Se at 2.43 Å. At a charge of −1, it has 4 Se at 2.52 to 2.70 Å, where Ga had 4 Se at 2.43 Å, and lies 0.5 Å off the site.", "The following capture's numbers are only for information, and aren't settled, since one of its two states is never stable. At a charge of 0 the defect can capture a hole from the valence-band top, which frees 2.00 eV. The atoms then move, by 5.3 amu^½ Å in mass-weighted distance, and give 0.75 eV to phonons, so the emission peaks at 1.24 eV. Of that relaxation, 0.06 eV is the correction for the cell's size, mostly for the ions' polarisation beyond it. The motion and its forces are only those within the cell. By the forces that set off that motion, the phonons' mean energy is 22 meV, and so the Huang–Rhys factor is 34. That makes the band 0.31 eV wide at half its height in the cold, and 0.48 eV at 300 K. The two states' parabolas cross 0.51 eV up, which is the classical barrier to capture without light. Any error in HSE06's gap passes into these energies. This capture is at the level (+1/0), 2.00 eV above the valence-band top and 0.64 eV below the conduction-band bottom. That isn't among the levels above, since the state at a charge of 0 misses being stable by 0.02 eV where it comes nearest. In that state the electron traps itself. 25% of its orbital is on one Si, with 48% in all on three Se nearby. The Si's 4 bonds to Se, of 2.32 Å, lengthen by between 0.08 and 0.19 Å. The Si moves 0.21 Å relative to those neighbours.", "With the Fermi level at the valence-band top, the formation energy is 1.41 eV at a charge of 0. By these runs that charge is never stable.", "With the Fermi level less than 0.59 eV above the valence-band top its energy is below zero, so it would form until it had pushed the Fermi level back.", "Only the nearest neighbours are listed, so longer bonds may be left out. HSE06 often makes so wide a gap too narrow, by a few tenths of an eV or, in the widest, by over 2 eV, so levels may lie further from one edge or both than is given, and one just inside the true gap may be missed. The edges' error also passes into the formation energies of charged states, and of those with a shallow or localised carrier."], "on_the_method": {"known_error": "This sort of defect wasn't checked systematically, but donors' levels deeper than 0.1 eV were 0.4 eV from measured ones on average, and anion vacancies' 0.6 eV; formation energies were 0.5 eV off for Schottky and Frenkel pairs, nearly all in halides, and a like calculation of neutral oxygen vacancies was 0.8 eV off."}}, "run_times": {"this_property": ["Our DFT code, r²SCAN single point, 2 runs (7 atoms): 9 s (4×4×4 k-mesh) and 13 s (245 k-points) on 4 vCPUs (AMD EPYC).", "Our DFT code, r²SCAN single point with band energies, 2 runs (7 atoms, 4×4×4 k-mesh): 8 s (bands at 13 k-points) and 14 s (bands at 63 k-points) on 4 vCPUs (AMD EPYC).", "Our DFT code, HSE06 single point with band energies (7 atoms, 4×4×4 k-mesh, bands at 3 k-points): 2.2 min on 16 vCPUs (Intel Xeon).", "Our DFT code, r²SCAN single point with band energies (7 atoms, 5×5×5 k-mesh, bands at 4 k-points): 14 s on 4 vCPUs (Intel Xeon).", "Our DFT code, r²SCAN DFPT Γ-point phonons, permittivity and Born charges with their ground state (7 atoms, 5×5×5 k-mesh, further k-points of its own for the field's response): 51 s on 16 vCPUs (Intel Xeon).", "pydefect, finite-size charge corrections, 13 runs: 2 to 4 s each on 4 vCPUs, summing to 31 s.", "Its runs, timed or not, include those on the perfect crystal, and any on an element, but not those behind its hull of competing phases."]}}